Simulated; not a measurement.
{"formula": "CaCuAu4", "space_group": "C2/m", "property": "Bader charges", "method": {"name": "r²SCAN, with Bader's analysis of the density", "program": "our DFT code", "known_error": "In our tests on over 100 crystals, our DFT code's and VASP's mean charges of an element differed by 0.01 e in the median, and by about 0.3 e at most, in perchlorates, where our DFT code's match a calculation with all the electrons."}, "notes": ["Sites are numbered by element in the order of the structure's list, and are given only where an element's atoms differ by 0.05 e or more.", "A Bader charge is not an oxidation state: in a salt it's usually smaller, and in an alloy it also counts how the atoms share the space.", "Our own script averages the atoms' charges, and gives any maximum of the density on a bond between two like atoms of a non-metal or metalloid to those atoms.", "Electrons between the atoms, as in an electride, count as an atom's unless the density has a maximum there.", "The values leave out spin–orbit coupling."], "structure": {"cell": {"a": 13.237, "b": 6.781, "c": 5.39, "beta": 111.18}, "sites": [["Ca", "4i", 0.2123, 0, 0.1624], ["Cu", "4i", 0.4798, 0, 0.2644], ["Au", "4g", 0, 0.2013, 0], ["Au", "4i", 0.3185, 0, 0.7613], ["Au", "8j", 0.1153, 0.2045, 0.5796]], "relaxed_in": "r²SCAN", "starting_structure": "a calculated one from the Alexandria database"}, "values": {"mean_charges_e": {"Ca": 1.46, "Cu": 0.29, "Au": -0.44}, "charges_of_unlike_sites_e": {"Au1": -0.41, "Au2": -0.48, "Au3": -0.43}, "mean_basin_volumes_Å3": {"Ca": 12.6, "Cu": 11.3, "Au": 22.2}}, "ground_state": {"method": "r²SCAN", "program": "our DFT code", "energy_above_hull_meV_per_atom": 58, "magnetic_order": "none"}, "run_times": {"this_property": ["Our DFT code, r²SCAN single point with Bader charges (12 atoms, 384 k-points): 36 s on 16 vCPUs (Intel Xeon)."]}}